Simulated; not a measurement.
{"formula": "K2Zn3S4", "space_group": "Ibam", "property": "refractive index and optical absorption", "method": {"name": "r²SCAN by independent particles, moved to HSE06's gap, without excitons, local fields, phonons or spin–orbit coupling", "program": "dft", "known_error": "In our tests on 54 crystals with direct gaps over 1.2 eV, it missed the refractive index measured below the gap by 3% on average, while Abbe numbers were about a quarter too high, and absorption near the edge was often only half the measured."}, "notes": ["The onsets share the error of HSE06's gap. In our tests on 150 semiconductors to which it gave 1 to 4 eV, HSE06 missed the measured gap by 0.3 eV on average, and was up to about 1 eV too narrow in ionic ones.", "The remaining notes are on the crystal's structure and ground state.", "The gap in r²SCAN is typically 20 to 30% too narrow, by our tests."], "structure": {"cell": {"a": 5.693, "b": 10.884, "c": 13.232}, "sites": [["K", "8j", 0.2359, 0.3776, 0], ["Zn", "4a", 0, 0, 0.25], ["Zn", "8g", 0, 0.2765, 0.25], ["S", "16k", 0.2233, 0.1319, 0.1472]], "relaxed_in": "r²SCAN", "starting_structure": "a calculated one from the Materials Project"}, "values": {"refractive_index_at_long_wavelengths": 2.1, "electronic_permittivity": 4.41, "refractive_index_at_589_nm": 2.18, "refractive_index_at_589_nm_by_polarisation": {"along a": 2.2, "along b": 2.18, "along c": 2.14}, "birefringence_at_long_wavelengths": 0.048, "birefringence_at_589_nm": 0.055, "abbe_number": 20, "onset_of_direct_absorption_at_1_per_μm_eV": 3.85, "onset_above_band_gap_eV": 0.08, "onset_of_direct_absorption_at_10_per_μm_eV": 4.68, "direct_absorption_at_589_nm_per_μm": 0, "efficiency_of_an_ideal_solar_cell_0.5_μm_thick_by_direct_absorption_percent": 0.2}, "ground_state": {"method": "r²SCAN", "program": "dft", "energy_above_hull_meV_per_atom": 0, "magnetic_order": "none"}, "notes_on_the_results": {"notes": ["Every transition is moved up by 0.55 eV, which makes the least direct gap 3.81 eV, as in HSE06. The band gap in HSE06 is 3.77 eV, and without phonons nothing is absorbed between the two.", "The transition across r²SCAN's least direct gap, at Γ, is allowed: its Kane energy 2|p|²/m is 5.55 eV, as a mean over polarisations (0.00 along a, 8.5 along b and 8.2 along c). That is summed over the 2 transitions within about 0.03 eV of the lowest. Another strong transition lies only 0.07 eV higher, and isn't counted.", "The polarisations' onsets lie close together: their spread, from where one reaches 1 per μm to where all do, is 0.07 eV.", "Up to 11 eV, the mean ε₂, smoothed by 0.1 eV, has a peak of 9.2 at 6.8 eV."]}, "run_times": {"this_property": ["HSE06 single point with band energies (18 atoms, 24 k-points, bands at 1 k-point): 16 s on 16 vCPUs (AMD EPYC).", "r²SCAN single point with independent-particle optics (18 atoms, 45 k-points, 155 bands, k·p interpolation between the k-points): 66 s on 4 vCPUs (AMD EPYC).", "r²SCAN single point with independent-particle optics (18 atoms, 45 k-points, 1 k-point for the optics, 35 empty bands): 21 s on 4 vCPUs (AMD EPYC).", "Together these used 10 vCPU-minutes."]}}